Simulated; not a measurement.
{"material": "amorphous HfSiO₄", "defect": "interstitial Pt", "method": "These results are calculated by density functional theory, in the hybrid HSE06 unless a key names another functional. The film is modelled by 6 periodic cells, with no surface, which were chosen from 8 for a low energy, a wide gap and few dangling bonds. First the learned potential PET-MAD-S 1.6 quenched them from the melt at about 70 K/ps, with springs to keep hot anions from pairing. r²SCAN then aged each by keeping whichever of over 100 local disturbances lowered it, and r²SCAN+rVV10 relaxed it to zero stress. Plain r²SCAN then relaxed its atoms once more. Each site is a random hollow of a cell. The film only relaxes about the defect, and isn't melted or annealed with it, so an impurity that was there during growth may be bonded otherwise. The search can move the defect by a bond or more, and to another place at each charge. Our plane-wave PAW DFT code relaxed each charge at fixed volume and spin, first in r²SCAN (500 eV) from distorted starts and from the neighbouring charges' structures, and then in HSE06 (450 eV) from the best of those, at Γ. Spin–orbit coupling and zero-point motion are left out. Charged cells have Kumagai and Oba's correction, and vertical levels that of Gake et al., both in our own code, with the film's dielectric constants from perturbation theory in r²SCAN, at Γ in one to three of its cells.", "known_error": "In our tests, mostly on vacancies, H and main-group guests in oxides and nitrides, a site's thermodynamic level in HSE06 moved by 0.05 eV in VASP at the same structures (root mean square), by 0.2 in a cell four times as large, and by 0.2 with 60% more starts, which moved a mean of six sites by 0.1. Most hardly moved, and a few by 1 eV or more. Those starts moved HSE06's vertical levels by 0.4 eV, and formation energies in both HSE06 and r²SCAN by 0.2, apart from two sites in Si₃N₄. Where we compared them, HSE06's gaps of such cells lay from about 1.5 eV under measured ones (SiO₂ and AlN) to about 1 over (Nb₂O₅), so whether a level near an edge is in a real film's gap isn't settled.", "check_against_measurements": "In HSE06, eleven vertical levels in amorphous oxides were 0.9 eV from measured absorption, photoemission and detrapping energies (root mean square), which misses our bar of 0.6, though an absorption also has the attraction that these leave out. The error in a change was 1.2 eV, against 2.1 for predicting none. HSE06's thermodynamic levels in two silicate glasses failed against redox potentials in melts: under 80% of pairs were in order, and changes were worse than predicting none. A melt compensates each charge and these cells don't, and the errors follow the defect's charge, by about 1 eV for each unit.", "definitions": "A level is the Fermi level at which two relaxed charges are equal in energy, whatever barrier lies between them. A vertical level keeps the atoms of its first charge, and has no attraction between electron and hole. Each method's edges are its own highest filled and lowest empty levels of the same cell with nothing added. They can be tail states, and they and the film's own traps can lie on the miscoordinated atoms that a fast quench leaves. U is the level at which a charge gains an electron less that at which it loses one. It is given only at sites where every carrier is on or beside the defect, and the spin on the Pt changes in both steps with no bond between anions made or broken, so its mean needn't be the difference of the mean levels. A carrier counts as spread if under about half of it lies in a sphere of 15 atoms' volume. So small a cell can't hold a shallow, hydrogen-like state. A state with no unpaired electron is spin-restricted. Each method has its own state of each charge, which is the lowest that it found, except that one with a spread carrier has to be 0.7 eV lower to count, and one with a carrier trapped elsewhere 0.5 eV. Charges that weren't tried can be lower, as the film itself can trap further carriers. A bond is any contact within 0.45 Å of the covalent radii's sum that no third atom bridges at over 80°. Formation energies have the Fermi level at the method's own valence edge, and exchange atoms with fcc Pt. They leave out what the glass itself gained, where undoing the defect shows a gain. If the Pt held all the change, its formal valence would be the charge.", "charges_tried": ["+3", "+2", "+1", "0", "−1"], "charges_left_out_as_too_large_for_the_cell": ["+4"], "sites": 6, "levels": [{"charges": "+3/+2", "above_valence_edge_in_hse06_ev": {"mean": 0.31, "standard_deviation": 0.32, "sites": 6}, "below_conduction_edge_in_hse06_ev": {"mean": 5.63, "standard_deviation": 0.34, "sites": 6}, "above_valence_edge_by_site_in_hse06_ev": [0.56, 0.11, 0.33, 0.7, -0.2, 0.35], "above_valence_edge_in_r2scan_ev": {"mean": -0.27, "standard_deviation": 0.31, "sites": 6}, "notes_on_hse06": ["At 1 of the 6 sites it lies below the valence edge, so charge +3 is at best metastable."]}, {"charges": "+2/+1", "above_valence_edge_in_hse06_ev": {"mean": 2.44, "standard_deviation": 0.6, "sites": 6}, "below_conduction_edge_in_hse06_ev": {"mean": 3.5, "standard_deviation": 0.57, "sites": 6}, "above_valence_edge_by_site_in_hse06_ev": [2.53, 2.39, 2.91, 3.27, 1.72, 1.83], "above_valence_edge_in_r2scan_ev": {"mean": 1.53, "standard_deviation": 0.55, "sites": 6}}, {"charges": "+1/0", "above_valence_edge_in_hse06_ev": {"mean": 2.48, "standard_deviation": 0.29, "sites": 6}, "below_conduction_edge_in_hse06_ev": {"mean": 3.46, "standard_deviation": 0.3, "sites": 6}, "above_valence_edge_by_site_in_hse06_ev": [2.29, 2.77, 2.36, 2.11, 2.47, 2.86], "above_valence_edge_in_r2scan_ev": {"mean": 1.61, "standard_deviation": 0.24, "sites": 6}}, {"charges": "0/−1", "above_valence_edge_in_hse06_ev": {"mean": 4.56, "standard_deviation": 0.4, "sites": 6}, "below_conduction_edge_in_hse06_ev": {"mean": 1.38, "standard_deviation": 0.41, "sites": 6}, "above_valence_edge_by_site_in_hse06_ev": [4.87, 4.36, 4.31, 5.12, 4.65, 4.02], "above_valence_edge_in_r2scan_ev": {"mean": 3.52, "standard_deviation": 0.45, "sites": 6}}, {"charges": "+2/0", "above_valence_edge_in_hse06_ev": {"mean": 2.46, "standard_deviation": 0.22, "sites": 6}, "below_conduction_edge_in_hse06_ev": {"mean": 3.48, "standard_deviation": 0.19, "sites": 6}, "above_valence_edge_by_site_in_hse06_ev": [2.41, 2.58, 2.63, 2.69, 2.1, 2.34], "above_valence_edge_in_r2scan_ev": {"mean": 1.57, "standard_deviation": 0.24, "sites": 6}}], "vertical_levels": [{"from_charge": "+3", "to_charge": "+2", "above_valence_edge_in_hse06_ev": {"mean": 1.62, "standard_deviation": 0.3, "sites": 6}, "below_conduction_edge_in_hse06_ev": {"mean": 4.32, "standard_deviation": 0.34, "sites": 6}, "above_valence_edge_by_site_in_hse06_ev": [2.11, 1.37, 1.41, 1.88, 1.49, 1.45]}, {"from_charge": "+2", "to_charge": "+3", "above_valence_edge_in_hse06_ev": {"mean": -0.71, "standard_deviation": 0.08, "sites": 5}, "below_conduction_edge_in_hse06_ev": {"mean": 6.66, "standard_deviation": 0.11, "sites": 5}, "above_valence_edge_by_site_in_hse06_ev": [-0.62, -0.78, -0.7, -0.66, null, -0.81], "notes_on_hse06": ["At 5 of the 6 sites it lies within the valence band.", "At 1 of the 6 sites there is no value, as a carrier lay away from the defect, the orbital nearest the gap wasn't the defect's, the changed state wasn't found on it, or a calculation failed. The mean leaves such sites out."]}, {"from_charge": "+2", "to_charge": "+1", "above_valence_edge_in_hse06_ev": {"mean": 4.34, "standard_deviation": 0.84, "sites": 6}, "below_conduction_edge_in_hse06_ev": {"mean": 1.6, "standard_deviation": 0.81, "sites": 6}, "above_valence_edge_by_site_in_hse06_ev": [4.74, 4.45, 4.96, 5.25, 3.17, 3.48]}, {"from_charge": "+1", "to_charge": "+2", "above_valence_edge_in_hse06_ev": {"mean": 0.2, "standard_deviation": 0.21, "sites": 6}, "below_conduction_edge_in_hse06_ev": {"mean": 5.74, "standard_deviation": 0.19, "sites": 6}, "above_valence_edge_by_site_in_hse06_ev": [-0.13, 0.48, 0.09, 0.24, 0.32, 0.21], "notes_on_hse06": ["At 1 of the 6 sites it lies within the valence band."]}, {"from_charge": "+1", "to_charge": "0", "above_valence_edge_in_hse06_ev": {"mean": 4.42, "standard_deviation": 0.51, "sites": 6}, "below_conduction_edge_in_hse06_ev": {"mean": 1.52, "standard_deviation": 0.54, "sites": 6}, "above_valence_edge_by_site_in_hse06_ev": [3.8, 4.42, 4.07, 4.25, 4.76, 5.24]}, {"from_charge": "0", "to_charge": "+1", "above_valence_edge_in_hse06_ev": {"mean": 1.0, "standard_deviation": 0.16, "sites": 6}, "below_conduction_edge_in_hse06_ev": {"mean": 4.94, "standard_deviation": 0.15, "sites": 6}, "above_valence_edge_by_site_in_hse06_ev": [0.96, 1.29, 1.0, 0.83, 0.88, 1.03]}, {"from_charge": "−1", "to_charge": "0", "above_valence_edge_in_hse06_ev": {"mean": 1.99, "standard_deviation": 0.57, "sites": 6}, "below_conduction_edge_in_hse06_ev": {"mean": 3.94, "standard_deviation": 0.53, "sites": 6}, "above_valence_edge_by_site_in_hse06_ev": [1.45, 2.47, 2.03, 2.72, 2.07, 1.24]}], "u_by_charge_in_hse06_ev": {"+2": {"mean": 2.13, "standard_deviation": 0.43, "sites": 6}, "+1": {"mean": 0.04, "standard_deviation": 0.83, "sites": 6}, "0": {"mean": 2.08, "standard_deviation": 0.67, "sites": 6}}, "states_in_hse06": [{"charge": "+3", "sites_by_where_its_carriers_lie": {"on or beside the defect": 6}, "sites_where_it_is_the_lowest_of_the_charges_tried_somewhere_in_the_gap": 5, "sites_by_unpaired_electrons": {"1": 6}, "sites_by_element_with_most_spin": {"Pt": 6}, "spin_on_the_added_Pt_where_the_state_has_unpaired_electrons": {"mean": 0.64, "standard_deviation": 0.02, "sites": 6}, "bonds_of_the_added_Pt": {"O": {"mean_number": 4.2, "mean_length_angstrom": 2.04}}, "formation_energy_in_r2scan_ev": {"mean": -0.31, "standard_deviation": 1.05, "sites": 6}}, {"charge": "+2", "sites_by_where_its_carriers_lie": {"on or beside the defect": 6}, "sites_where_it_is_the_lowest_of_the_charges_tried_somewhere_in_the_gap": 6, "sites_by_unpaired_electrons": {"0": 6}, "bonds_of_the_added_Pt": {"O": {"mean_number": 3.7, "mean_length_angstrom": 2.05}}, "formation_energy_in_r2scan_ev": {"mean": -0.57, "standard_deviation": 0.82, "sites": 6}}, {"charge": "+1", "sites_by_where_its_carriers_lie": {"on or beside the defect": 6}, "sites_where_it_is_the_lowest_of_the_charges_tried_somewhere_in_the_gap": 3, "sites_by_unpaired_electrons": {"1": 6}, "sites_by_element_with_most_spin": {"Pt": 6}, "spin_on_the_added_Pt_where_the_state_has_unpaired_electrons": {"mean": 0.78, "standard_deviation": 0.05, "sites": 6}, "bonds_of_the_added_Pt": {"O": {"mean_number": 3.0, "mean_length_angstrom": 2.18}, "Hf": {"mean_number": 0.2, "mean_length_angstrom": 2.81}}, "formation_energy_in_r2scan_ev": {"mean": 0.96, "standard_deviation": 0.35, "sites": 6}}, {"charge": "0", "sites_by_where_its_carriers_lie": {"on or beside the defect": 6}, "sites_where_it_is_the_lowest_of_the_charges_tried_somewhere_in_the_gap": 6, "sites_by_unpaired_electrons": {"0": 6}, "bonds_of_the_added_Pt": {"O": {"mean_number": 2.0, "mean_length_angstrom": 2.05}, "Hf": {"mean_number": 0.5, "mean_length_angstrom": 2.64}, "Si": {"mean_number": 0.5, "mean_length_angstrom": 2.36}}, "formation_energy_in_r2scan_ev": {"mean": 2.57, "standard_deviation": 0.54, "sites": 6}}, {"charge": "−1", "sites_by_where_its_carriers_lie": {"on or beside the defect": 6}, "sites_where_it_is_the_lowest_of_the_charges_tried_somewhere_in_the_gap": 6, "sites_by_unpaired_electrons": {"1": 6}, "sites_by_element_with_most_spin": {"Pt": 6}, "spin_on_the_added_Pt_where_the_state_has_unpaired_electrons": {"mean": 0.65, "standard_deviation": 0.03, "sites": 6}, "bonds_of_the_added_Pt": {"O": {"mean_number": 1.2, "mean_length_angstrom": 2.21}, "Hf": {"mean_number": 1.0, "mean_length_angstrom": 2.82}, "Si": {"mean_number": 0.8, "mean_length_angstrom": 2.25}}, "formation_energy_in_r2scan_ev": {"mean": 6.09, "standard_deviation": 0.28, "sites": 6}}], "film": {"cells": 6, "atoms_in_a_cell": {"Hf": 18, "O": 72, "Si": 18}, "atoms_of_all_its_cells_by_number_of_bonds_in_r2scan": {"Hf": {"5": 20, "6": 59, "7": 25, "8": 4}, "O": {"2": 219, "3": 196, "4": 17}, "Si": {"4": 107, "5": 1}}, "density_in_r2scan_rvv10_g_per_cm3": 5.42, "static_dielectric_constant_in_r2scan": 9.19, "electronic_dielectric_constant_in_r2scan": 3.09, "gap_in_hse06_ev": 5.94, "gap_in_r2scan_ev": 4.77, "cells_found_to_trap_one_hole_stably_with_nothing_added_in_hse06": "6 of 6", "level_of_that_hole_above_valence_edge_in_hse06_ev": {"mean": 0.82, "standard_deviation": 0.19, "sites": 6}, "cells_found_to_trap_one_electron_stably_with_nothing_added_in_hse06": "6 of 6", "level_of_that_electron_above_valence_edge_in_hse06_ev": {"mean": 5.36, "standard_deviation": 0.13, "sites": 6}}, "run_times": ["a batch of r²SCAN relaxations in our DFT code, 195 runs (108 to 109 atoms): 13 to 1,353 s each on 16 vCPUs (AMD EPYC, Intel Xeon).", "a batch of HSE06 relaxations in our DFT code, 46 runs (108 to 109 atoms): 46 to 868 s each on 16 vCPUs (AMD EPYC).", "a batch of HSE06 single points in our DFT code, 6 runs (109 atoms): 462 to 1,917 s each on 16 vCPUs (AMD EPYC)."]}